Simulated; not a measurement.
{"formula": "Ag2MgO4", "space_group": "I4_1/a", "property": "Seebeck coefficient against doping and temperature", "of": {"carriers": "holes"}, "method": {"name": "Boltzmann equation at a constant relaxation time, on r²SCAN's bands with spin–orbit coupling", "program": "The DFT code and BoltzTraP2 26.3.1", "known_error": "In our only tests with gaps over 1 eV in r²SCAN, on three oxides and TiCoSb, whose gaps reach 2.2 eV, it fell short of all 14 measured coefficients, typically by a third."}, "notes": ["BoltzTraP2 interpolated the bands from 72 k-points that symmetry leaves distinct, and misses further points near the edges by about 2 meV.", "Each mass is that of one parabolic band with as many holes and the same conductivity or Seebeck coefficient. Those are of the holes alone, and count the undoped crystal's own among them.", "The values without an axis are for grains of all orientations side by side.", "While one sign of carrier conducts, the coefficient depends on how the relaxation time changes with energy, and not on its length. The second set of values has scattering in proportion to the density of states, which in doped crystals missed measurements by more, nearly always falling short, and sometimes had the wrong sign.", "Doping only moves the Fermi level in the static crystal's bands, which is crude at 10²¹ per cm³. Phonon drag and polarons are left out, and whether the crystal can be so doped or so heated isn't calculated.", "The remaining notes are on the crystal's structure and ground state.", "In our tests on oxides and fluorides of Cu or Ag that is beyond divalent, the gap in r²SCAN was typically 45 to 65% narrower than HSE06's, which may itself be too wide."], "caution": "Some of these results are doubtful; see the notes after them.", "values": {"net_doping_per_cm3": [1e+18, 1e+19, 1e+20, 1e+21], "seebeck_coefficient_microvolt_per_K": {"300 K": [778, 580, 385, 204], "600 K": [868, 670, 472, 276], "900 K": [473, 707, 515, 318]}, "seebeck_coefficient_with_scattering_by_density_of_states_microvolt_per_K": {"300 K": [666, 468, 273, 104], "600 K": [801, 603, 406, 218], "900 K": [-424, 618, 473, 280]}, "seebeck_coefficient_by_axis_microvolt_per_K": {"a": {"300 K": [774, 576, 381, 202], "600 K": [869, 670, 472, 277], "900 K": [538, 708, 515, 318]}, "c": {"300 K": [807, 609, 411, 217], "600 K": [866, 667, 469, 271], "900 K": [155, 698, 513, 316]}}, "conductivity_over_relaxation_time_1e18_per_ohm_m_s": {"300 K": [0.005, 0.05, 0.49, 4.4], "600 K": [0.0032, 0.032, 0.31, 3.0], "900 K": [0.0035, 0.025, 0.25, 2.4]}, "conductivity_over_relaxation_time_by_axis_1e18_per_ohm_m_s": {"a": {"300 K": [0.0065, 0.065, 0.64, 5.6], "600 K": [0.0041, 0.041, 0.41, 3.9], "900 K": [0.0043, 0.033, 0.32, 3.2]}, "c": {"300 K": [0.0019, 0.019, 0.19, 1.9], "600 K": [0.0013, 0.013, 0.13, 1.2], "900 K": [0.0018, 0.01, 0.1, 0.99]}}, "undoped_seebeck_coefficient_microvolt_per_K": {"900 K": -516}, "undoped_seebeck_coefficient_with_scattering_by_density_of_states_microvolt_per_K": {"900 K": -745}, "undoped_seebeck_coefficient_by_axis_microvolt_per_K": {"a": {"900 K": -447}, "c": {"900 K": -708}}, "undoped_conductivity_over_relaxation_time_1e18_per_ohm_m_s": {"900 K": 0.0038}, "undoped_conductivity_over_relaxation_time_by_axis_1e18_per_ohm_m_s": {"a": {"900 K": 0.0042}, "c": {"900 K": 0.003}}, "undoped_carriers_of_each_sign_per_cm3": {"900 K": 2.7e+17}, "fermi_level_below_the_valence_band_top_eV": {"300 K": [-0.17, -0.11, -0.05, 0.02], "600 K": [-0.41, -0.29, -0.17, -0.04], "900 K": [-0.66, -0.48, -0.3, -0.12]}, "conductivity_mass_in_electron_masses": {"300 K": [5.7, 5.7, 5.8, 6.4], "600 K": [8.9, 8.9, 9.0, 9.4], "900 K": [11, 11, 11, 12]}, "seebeck_mass_in_electron_masses": {"300 K": [9.1, 9.1, 9.2, 10], "600 K": [9.1, 9.1, 9.1, 9.1], "900 K": [8.5, 8.5, 8.5, 8.4]}, "highest_power_factor_over_relaxation_time_1e10_W_per_m_K2_s": {"300 K": 18, "600 K": 23, "900 K": 25}, "doping_at_that_power_factor_per_cm3": {"300 K": 1e+21, "600 K": 1e+21, "900 K": 1e+21}, "seebeck_coefficient_at_that_power_factor_microvolt_per_K": {"300 K": 204, "600 K": 276, "900 K": 318}, "gap_of_these_bands_eV": 1.34}, "structure": {"origin_choice": 2, "cell": {"a": 5.626, "c": 10.077}, "sites": [["Ag", "8c", 0, 0, 0], ["Mg", "4b", 0, 0.25, 0.625], ["O", "16f", 0.1757, 0.0654, 0.8303]], "relaxed_in": "r²SCAN", "starting_structure": "a calculated one from the Alexandria database"}, "ground_state": {"method": "r²SCAN", "program": "dft", "energy_above_hull_meV_per_atom": 88, "magnetic_order": "none"}, "notes_on_the_results": {"notes": ["The undoped crystal's own electrons and holes change the coefficient by 10 μV/K or more up to 10¹⁸ per cm³ at 900 K, and the second set's often at heavier doping and lower temperature too. Those values hang on the gap, and on giving electrons and holes the same relaxation time. r²SCAN usually makes a gap too narrow.", "The holes are so heavy that they may hop rather than move in bands, which the calculation assumes.", "The bands have a gap of 1.34 eV, against a gap of 1.36 eV without spin–orbit coupling.", "Within 0.3 eV of their top, the valence bands have maxima at Γ (one valley), at Γ (one valley, 0.04 eV lower), at a point near k = (0.33, 0.21, 0.99) (4 valleys, 0.05 eV lower), at a point near k = (0.03, 0.56, 0) (4 valleys, 0.12 eV lower) and further off at other points. Here k is in the reciprocal axes of the conventional cell. Valleys with a barrier of under 15 meV between them count as one.", "The undoped values hang on the gap, and the coefficient above all on the assumption that electrons and holes have the same relaxation time. At 300 and 600 K the gap is too wide for the sums to give them.", "The highest power factor is sought among the dopings of 10¹⁷ to 10²¹ per cm³ that give the coefficient the carriers' own sign, and leave the Fermi level within 0.5 eV of the gap. At 300, 600 and 900 K it is still rising at one of those limits."]}, "run_times": {"this_property": ["r²SCAN+SOC single point with band energies, 2 runs (14 atoms, 4×4×4 k-mesh): 14 s (bands at 39 k-points) and 17 s (bands at 53 k-points) on 16 vCPUs (AMD EPYC).", "BoltzTraP2, band interpolation and Boltzmann transport (14 atoms, 14 bands, 72 irreducible k-points): 5 s on 4 vCPUs (AMD EPYC).", "BoltzTraP2, band interpolation and search for valleys (14 atoms, 14 bands, 72 irreducible k-points): 2 s on 4 vCPUs (AMD EPYC).", "Together these used 8.7 vCPU-minutes."]}}